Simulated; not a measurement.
{"material": "CuZn(110) on WO₂(100) (tugarinovite structure)", "family": "metal films on metallic oxides", "design": {"metal": "CuZn(110)", "substrate": "WO2(100)"}, "interface": "CuZn(110) on WO₂(100) (tugarinovite structure)", "metal_structure": "caesium chloride", "model": "A clean film on a clean face, at 0 K. It is strained to a common cell with at least six of its atoms to a layer, and never to a smaller one or a multiple of that, even where the two lattices match, so it usually meets the face at many different sites. The work of adhesion is the work to part them, or twice the metal's surface energy if that is less. The contact angle follows from it by the Young–Dupré equation.", "method": "r²SCAN+rVV10 with PAW at 450 eV, in the DFT code. The learned potential PET-MAD searched for the face's reconstruction and the film's placing, and DFT relaxed the lowest that it found, with the ceramic's lower half held and the film's outer layers rigid. There is no dipole correction. Each material's crystal and surface energy, and an insulator's band edges, were calculated once beforehand, and aren't among this design's timed runs.", "check_against_measurements": {"summary": "No measurement of wetting was found for these crystals, so the values are unchecked. On insulating oxides and halides, the same method's changes were 0.73 J/m² off, against 0.84 for predicting none.", "properties": {}}, "known_limit": "There is no Hubbard U, and no spin unless the metal is a magnet, so the oxide's metal ions at the cut face may be poorly described.", "warnings": ["The film is perfectly ordered, and none of its elements is let gather at a face. Its contact angle is only formal."], "work_of_adhesion_J_per_m2": 1.39, "work_to_part_J_per_m2": 1.39, "work_to_part_before_sides_relax_J_per_m2": 1.86, "work_to_part_by_PET_MAD_J_per_m2": 1.1, "given_back_as_sides_relax_J_per_m2": {"film": 0.14, "ceramic": 0.33}, "contact_angle_degrees": 98, "metal_surface_energy_J_per_m2": 1.61, "ceramic_surface_energy_mean_of_both_faces_J_per_m2": 1.91, "first_layer_above_highest_ceramic_atom_angstrom": 1.87, "first_layer_to_nearest_ceramic_atom": {"Cu–O": {"least_angstrom": 2.0, "mean_angstrom": 2.44, "film_atoms": 7, "film_atoms_near_the_least": 4, "near_means_within_angstrom": 0.35}, "Cu–W": {"least_angstrom": 2.77, "mean_angstrom": 2.95, "film_atoms": 7, "film_atoms_near_the_least": 6, "near_means_within_angstrom": 0.35}, "Zn–O": {"least_angstrom": 2.04, "mean_angstrom": 2.5, "film_atoms": 7, "film_atoms_near_the_least": 3, "near_means_within_angstrom": 0.35}, "Zn–W": {"least_angstrom": 2.82, "mean_angstrom": 2.97, "film_atoms": 7, "film_atoms_near_the_least": 6, "near_means_within_angstrom": 0.35}}, "in_the_top_angstrom_of_a_cell_of_the_bare_face": "2 O and 2 W", "area_angstrom2": 83.2, "film_principal_strains": [0.0538, -0.0561], "angle_as_laid_between_film_shortest_in_plane_bond_and_face_shortest_repeat_degrees": 0.0, "k_mesh": [5, 2, 1], "crystals": ["WO₂ is indexed in P21/c, with a = 5.550 Å, b = 4.898 Å, c = 5.660 Å, β = 120.7°, as DFT relaxed it. It started from the Crystallography Open Database's entry 1548686, which PET-MAD relaxed first.", "CuZn is indexed in Pm-3m, with a = 2.906 Å, as DFT relaxed it. It started from the Crystallography Open Database's entry 9008814, which PET-MAD relaxed first."], "structure_relaxed_by_PET_MAD": {"cell_angstrom": [[4.898, 0.0, 0.0], [0.0, 16.98, 0.0], [0.0, 0.0, 27.539]], "elements": ["O", "O", "O", "O", "O", "O", "W", "W", "W", "W", "W", "W", "O", "O", "O", "O", "O", "O", "O", "O", "O", "O", "O", "O", "W", "W", "W", "W", "W", "W", "O", "O", "O", "O", "O", "O", "O", "O", "O", "O", "O", "O", "W", "W", "W", "W", "W", "W", "O", "O", "O", "O", "O", "O", "O", "O", "O", "O", "O", "O", "W", "W", "W", "W", "W", "W", "O", "O", "O", "O", "O", "O", "Zn", "Zn", "Zn", "Zn", "Zn", "Zn", "Zn", "Cu", "Cu", "Cu", "Cu", "Cu", "Cu", "Cu", "Zn", "Zn", "Zn", "Zn", "Zn", "Zn", "Zn", "Cu", "Cu", "Cu", "Cu", "Cu", "Cu", "Cu", "Zn", "Zn", "Zn", "Zn", "Zn", "Zn", "Zn", "Cu", "Cu", "Cu", "Cu", "Cu", "Cu", "Cu", "Zn", "Zn", "Zn", "Zn", "Zn", "Zn", "Zn", "Cu", "Cu", "Cu", "Cu", "Cu", "Cu", "Cu"], "positions_angstrom": [[3.564, 4.989, 5.501], [3.564, 10.649, 5.501], [3.564, 16.309, 5.501], [3.782, 2.159, 5.5], [3.782, 7.819, 5.5], [3.782, 13.479, 5.5], [4.753, 0.552, 6.256], [4.753, 6.212, 6.256], [4.753, 11.872, 6.256], [2.594, 3.383, 6.255], [2.594, 9.043, 6.255], [2.594, 14.703, 6.255], [1.35, 1.851, 6.683], [1.35, 7.511, 6.683], [1.35, 13.171, 6.683], [1.099, 4.68, 6.681], [1.099, 10.34, 6.681], [1.099, 16.0, 6.681], [3.531, 3.849, 7.868], [3.531, 9.509, 7.868], [3.531, 15.168, 7.868], [3.816, 1.018, 7.869], [3.816, 6.678, 7.869], [3.816, 12.338, 7.869], [2.384, 2.26, 8.403], [2.384, 7.92, 8.403], [2.384, 13.58, 8.403], [0.064, 5.09, 8.404], [0.064, 10.75, 8.404], [0.064, 16.41, 8.404], [0.968, 3.421, 9.163], [0.968, 9.081, 9.163], [0.968, 14.741, 9.163], [1.481, 0.591, 9.163], [1.481, 6.251, 9.163], [1.481, 11.911, 9.163], [3.405, 2.255, 10.204], [3.409, 7.912, 10.196], [3.406, 13.576, 10.194], [3.948, 5.083, 10.206], [3.935, 10.748, 10.195], [3.942, 16.412, 10.198], [4.866, 3.396, 11.013], [4.852, 9.066, 10.992], [4.86, 14.722, 11.0], [2.486, 0.565, 11.004], [2.497, 6.232, 11.003], [2.482, 11.898, 10.99], [1.066, 1.803, 11.516], [1.069, 7.485, 11.507], [1.064, 13.141, 11.514], [1.401, 4.635, 11.528], [1.374, 10.317, 11.51], [1.39, 15.954, 11.496], [3.522, 0.998, 12.643], [3.573, 6.653, 12.628], [3.55, 12.318, 12.617], [3.831, 3.833, 12.664], [3.771, 9.478, 12.62], [3.803, 15.159, 12.613], [2.402, 5.108, 13.234], [2.381, 10.774, 13.217], [2.378, 16.395, 13.249], [0.047, 2.237, 13.227], [0.076, 7.947, 13.225], [0.033, 13.581, 13.225], [1.428, 3.475, 13.842], [1.327, 9.245, 13.858], [1.406, 14.795, 13.896], [1.036, 0.626, 13.827], [1.122, 6.396, 13.843], [1.063, 12.028, 13.87], [4.048, 7.33, 15.786], [5.599, 4.639, 15.837], [8.194, 9.931, 15.77], [5.309, 14.708, 15.86], [6.697, 12.063, 15.819], [3.72, 16.929, 15.662], [7.218, 19.518, 15.588], [6.567, 6.894, 15.829], [3.24, 4.895, 15.906], [5.629, 9.315, 15.788], [7.853, 14.497, 15.478], [4.184, 12.343, 15.696], [6.198, 17.223, 15.88], [4.613, 19.341, 15.976], [6.608, 8.58, 17.858], [7.736, 6.197, 17.96], [5.08, 11.045, 17.743], [7.098, 15.796, 17.772], [3.641, 13.51, 17.862], [5.599, 18.306, 17.973], [4.222, 20.74, 17.978], [5.261, 6.194, 17.863], [6.691, 20.633, 17.85], [4.155, 8.71, 17.914], [6.093, 13.395, 17.833], [7.521, 11.029, 17.962], [4.647, 15.953, 17.891], [8.026, 18.228, 17.83], [4.935, 7.544, 19.984], [6.335, 5.118, 19.984], [8.434, 9.97, 19.984], [5.635, 14.821, 19.984], [7.035, 12.396, 19.984], [4.236, 17.247, 19.984], [7.734, 19.673, 19.984], [7.385, 7.544, 19.984], [3.886, 5.118, 19.984], [5.985, 9.97, 19.984], [8.084, 14.821, 19.984], [4.585, 12.396, 19.984], [6.685, 17.247, 19.984], [5.285, 19.673, 19.984], [6.685, 8.757, 22.039], [8.084, 6.331, 22.039], [5.285, 11.183, 22.039], [7.384, 16.034, 22.039], [3.886, 13.608, 22.039], [5.985, 18.46, 22.039], [4.585, 20.886, 22.039], [5.635, 6.331, 22.039], [7.035, 20.885, 22.039], [4.236, 8.757, 22.039], [6.335, 13.608, 22.039], [7.734, 11.183, 22.039], [4.935, 16.034, 22.039], [8.434, 18.46, 22.039]]}, "structure_relaxed_by_DFT": {"cell_angstrom": [[4.898, 0.0, 0.0], [0.0, 16.98, 0.0], [0.0, 0.0, 27.539]], "elements": ["O", "O", "O", "O", "O", "O", "W", "W", "W", "W", "W", "W", "O", "O", "O", "O", "O", "O", "O", "O", "O", "O", "O", "O", "W", "W", "W", "W", "W", "W", "O", "O", "O", "O", "O", "O", "O", "O", "O", "O", "O", "O", "W", "W", "W", "W", "W", "W", "O", "O", "O", "O", "O", "O", "O", "O", "O", "O", "O", "O", "W", "W", "W", "W", "W", "W", "O", "O", "O", "O", "O", "O", "Zn", "Zn", "Zn", "Zn", "Zn", "Zn", "Zn", "Cu", "Cu", "Cu", "Cu", "Cu", "Cu", "Cu", "Zn", "Zn", "Zn", "Zn", "Zn", "Zn", "Zn", "Cu", "Cu", "Cu", "Cu", "Cu", "Cu", "Cu", "Zn", "Zn", "Zn", "Zn", "Zn", "Zn", "Zn", "Cu", "Cu", "Cu", "Cu", "Cu", "Cu", "Cu", "Zn", "Zn", "Zn", "Zn", "Zn", "Zn", "Zn", "Cu", "Cu", "Cu", "Cu", "Cu", "Cu", "Cu"], "positions_angstrom": [[3.564, 4.989, 5.501], [3.564, 10.649, 5.501], [3.564, 16.309, 5.501], [3.782, 2.159, 5.5], [3.782, 7.819, 5.5], [3.782, 13.479, 5.5], [4.753, 0.552, 6.256], [4.753, 6.212, 6.256], [4.753, 11.872, 6.256], [2.594, 3.383, 6.255], [2.594, 9.043, 6.255], [2.594, 14.703, 6.255], [1.35, 1.851, 6.683], [1.35, 7.511, 6.683], [1.35, 13.171, 6.683], [1.099, 4.68, 6.681], [1.099, 10.34, 6.681], [1.099, 16.0, 6.681], [3.531, 3.849, 7.868], [3.531, 9.509, 7.868], [3.531, 15.168, 7.868], [3.816, 1.018, 7.869], [3.816, 6.678, 7.869], [3.816, 12.338, 7.869], [2.384, 2.26, 8.403], [2.384, 7.92, 8.403], [2.384, 13.58, 8.403], [0.064, 5.09, 8.404], [0.064, 10.75, 8.404], [0.064, 16.41, 8.404], [0.968, 3.421, 9.163], [0.968, 9.081, 9.163], [0.968, 14.741, 9.163], [1.481, 0.591, 9.163], [1.481, 6.251, 9.163], [1.481, 11.911, 9.163], [3.408, 2.271, 10.212], [3.413, 7.928, 10.199], [3.414, 13.591, 10.198], [3.94, 5.098, 10.207], [3.932, 10.759, 10.197], [3.938, 16.426, 10.206], [4.862, 3.408, 11.004], [4.856, 9.072, 10.988], [4.856, 14.732, 10.998], [2.483, 0.576, 10.999], [2.497, 6.237, 10.999], [2.484, 11.905, 10.983], [1.058, 1.803, 11.508], [1.076, 7.489, 11.516], [1.073, 13.148, 11.515], [1.39, 4.649, 11.526], [1.371, 10.321, 11.508], [1.39, 15.957, 11.502], [3.508, 1.021, 12.634], [3.562, 6.672, 12.61], [3.55, 12.336, 12.59], [3.831, 3.856, 12.638], [3.791, 9.507, 12.601], [3.798, 15.166, 12.612], [2.413, 5.127, 13.213], [2.402, 10.785, 13.188], [2.373, 16.42, 13.227], [0.038, 2.269, 13.201], [0.058, 7.964, 13.2], [0.027, 13.591, 13.196], [1.459, 3.435, 13.814], [1.345, 9.221, 13.838], [1.4, 14.782, 13.885], [0.998, 0.601, 13.802], [1.102, 6.373, 13.838], [1.075, 12.011, 13.84], [4.096, 7.276, 15.797], [5.615, 4.664, 15.792], [8.16, 9.88, 15.786], [5.267, 14.704, 15.834], [6.591, 12.045, 15.786], [3.687, 16.959, 15.693], [7.199, 19.501, 15.567], [6.611, 6.911, 15.775], [3.246, 4.861, 15.886], [5.625, 9.335, 15.732], [7.786, 14.513, 15.524], [4.092, 12.32, 15.698], [6.145, 17.206, 15.819], [4.609, 19.363, 15.945], [6.561, 8.573, 17.806], [7.734, 6.193, 17.913], [5.042, 11.018, 17.695], [7.056, 15.807, 17.73], [3.603, 13.511, 17.83], [5.604, 18.313, 17.909], [4.233, 20.749, 17.936], [5.267, 6.183, 17.821], [6.694, 20.659, 17.806], [4.102, 8.68, 17.886], [6.058, 13.388, 17.798], [7.483, 11.036, 17.912], [4.613, 15.955, 17.858], [8.021, 18.257, 17.814], [4.95, 7.568, 19.927], [6.35, 5.142, 19.927], [8.449, 9.994, 19.927], [5.65, 14.845, 19.927], [7.05, 12.419, 19.927], [4.25, 17.271, 19.927], [7.749, 19.696, 19.927], [7.4, 7.568, 19.927], [3.9, 5.142, 19.927], [6.0, 9.994, 19.927], [8.099, 14.845, 19.927], [4.6, 12.419, 19.927], [6.7, 17.271, 19.927], [5.3, 19.696, 19.927], [6.7, 8.781, 21.982], [8.099, 6.355, 21.982], [5.3, 11.206, 21.982], [7.399, 16.058, 21.982], [3.9, 13.632, 21.982], [6.0, 18.484, 21.982], [4.6, 20.909, 21.982], [5.65, 6.355, 21.982], [7.05, 20.909, 21.982], [4.25, 8.781, 21.982], [6.35, 13.632, 21.982], [7.749, 11.206, 21.982], [4.95, 16.058, 21.982], [8.449, 18.483, 21.982]]}, "run_times": ["search of a film's placings with PET-MAD (128 atoms): 106 s on 16 vCPUs (AMD EPYC).", "r²SCAN+rVV10 relaxation of a slab, 5 runs (56 to 128 atoms): 70 to 772 s each on 16 vCPUs (AMD EPYC, Intel Xeon)."]}